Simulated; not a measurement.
{"formula": "C14H12Cl2Cu2N6", "space_group": "C2/c", "property": "refractive index and optical absorption", "method": {"name": "r²SCAN+rVV10 by independent particles, moved to HSE06's gap, without excitons, local fields, phonons or spin–orbit coupling", "program": "dft", "known_error": "In our tests on 54 crystals with direct gaps over 1.2 eV, it missed the refractive index measured below the gap by 3% on average, while Abbe numbers were about a quarter too high, and absorption near the edge was often only half the measured."}, "notes": ["Local fields would lower the index and the absorption most for light polarised perpendicular to its chains.", "The onsets share the error of HSE06's gap. In our tests on 80 compounds of Cu or Ag, HSE06 missed the measured gap by 0.35 eV on average, and was usually too narrow.", "Coordinates of k are in the reciprocal axes of the conventional cell.", "The remaining notes are on the crystal's structure and ground state.", "r²SCAN binds monovalent Cu in halides too weakly against divalent Cu and the metal, by 0.3 to 0.5 eV for each Cu atom in our tests against measurement. So it makes the real CuCl, CuBr and CuI unstable, and halides with less Cu too stable.", "r²SCAN+rVV10 puts Cu's and Ag's filled d levels too high, so such a compound's gap is typically 0.6 to 1.1 eV too narrow, and can close."], "structure": {"cell": {"a": 7.28, "b": 14.938, "c": 13.283, "beta": 98.99}, "sites": [["Cu", "8f", 0.0239, 0.0173, 0.3688], ["C", "8f", 0.0086, 0.384, 0.4599], ["C", "8f", 0.0199, 0.2469, 0.9579], ["C", "8f", 0.0287, 0.2012, 0.4577], ["C", "8f", 0.0336, 0.3401, 0.955], ["C", "8f", 0.066, 0.339, 0.3771], ["C", "8f", 0.0763, 0.2469, 0.374], ["C", "8f", 0.0895, 0.1877, 0.7892], ["N", "8f", 0.0203, 0.0995, 0.9325], ["N", "8f", 0.0238, 0.1113, 0.4762], ["N", "8f", 0.0477, 0.1807, 0.8916], ["H", "8f", 0.0025, 0.456, 0.0457], ["H", "8f", 0.0737, 0.3758, 0.8907], ["H", "8f", 0.1024, 0.3797, 0.3157], ["H", "8f", 0.1203, 0.2097, 0.3121], ["H", "8f", 0.1685, 0.2494, 0.7846], ["H", "8f", 0.175, 0.13, 0.7764], ["Cl", "8f", 0.2387, 0.0441, 0.2567]], "relaxed_in": "r²SCAN+rVV10", "starting_structure": "a measured one from the Crystallography Open Database"}, "values": {"refractive_index_at_long_wavelengths": 1.97, "electronic_permittivity": 3.88, "refractive_index_at_589_nm": 2.1, "refractive_index_at_589_nm_by_polarisation": {"nearly perpendicular to the bc plane": 1.66, "at 9° from c": 2.25, "along b": 2.33}, "birefringence_at_long_wavelengths": 0.522, "birefringence_at_589_nm": 0.67, "abbe_number": null, "onset_of_direct_absorption_at_1_per_μm_eV": 2.75, "onset_above_band_gap_eV": 0.32, "onset_of_direct_absorption_at_10_per_μm_eV": 2.81, "direct_absorption_at_589_nm_per_μm": 0, "efficiency_of_an_ideal_solar_cell_0.5_μm_thick_by_direct_absorption_percent": 7.5}, "ground_state": {"method": "r²SCAN+rVV10", "program": "dft", "energy_above_hull_meV_per_atom": 267, "magnetic_order": "none"}, "notes_on_the_results": {"notes": ["Every transition is moved up by 1.23 eV, which makes the least direct gap 2.64 eV, as in HSE06. The band gap in HSE06 is 2.43 eV, and without phonons nothing is absorbed between the two.", "The transition across r²SCAN+rVV10's least direct gap, at the zone-boundary point k = (0.5, 0.5, −0.5), is forbidden or nearly so: its Kane energy 2|p|²/m is under 0.01 eV. The first transition at that point whose mean Kane energy is 1 eV or more lies 2.49 eV higher.", "Some polarisation reaches 1 per μm at 2.74 eV, and at 2.99 eV all of them do, a spread of 0.25 eV. The first polarisation lies at 19° from c and the last perpendicular to the bc plane, 71° apart.", "Up to 10 eV, the mean ε₂, smoothed by 0.1 eV, has peaks of 3.2 at 3.7 eV, 3.5 at 5.6 eV, 4.2 at 6.7 eV and 2.3 at 9.1 eV.", "The mean index rises by 0.1851 from 656 to 486 nm, for an Abbe number of 6.0, which doesn't count, since the crystal absorbs at or near those wavelengths.", "Sunlight (AM1.5G) offers 7.1 mA/cm² above the band gap of 2.43 eV, of which a film 500 nm thick on a mirror, with no reflection at its front, absorbs 3.9 by direct transitions. With only the radiative loss of a perfect absorber with that gap, a film's efficiency would be 7.5%.", "The remaining notes are on the crystal's structure and ground state.", "Its volume ends 6% smaller than in the measured structure from which it began. The calculation leaves out thermal and zero-point expansion."]}, "run_times": {"this_property": ["HSE06 single point with band energies (72 atoms, 12 k-points, bands at 5 k-points): 43 s on 32 vCPUs (AMD EPYC).", "r²SCAN+rVV10 single point with independent-particle optics (72 atoms, 30 k-points, 323 bands, k·p interpolation between the k-points): 44 s on 16 vCPUs (AMD EPYC).", "r²SCAN+rVV10 single point with independent-particle optics (72 atoms, 30 k-points, 1 k-point for the optics, 86 empty bands): 50 s on 16 vCPUs (AMD EPYC).", "Together these used 48 vCPU-minutes."]}}